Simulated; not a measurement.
{"formula": "C24H27NO6", "space_group": "P1", "property": "orbital make-up of the electronic states", "method": {"name": "r²SCAN+rVV10, with Löwdin's projections of the states", "program": "our DFT code", "known_error": "In our tests on 61 crystals, our DFT code and VASP agreed within 0.05 eV on a centre and 1 point on a share nine times in ten, but another choice of orbitals often changes a share by 10 to 60% of itself, and typically moves a centre by 0.1 eV, or by 0.3 for an early metal's d and 0.7 for a metal's p."}, "notes": ["Our DFT code projects the states on free atoms' orbitals, made orthogonal by Löwdin's method, and our own script averages over energy, so counts and shares are approximate.", "A shell's centre is the mean energy of the middle 80% of its filled states, over all its element's atoms, and its marks are the means around their 10% and 90% points. Its count includes its share of the bonds, so a formally empty shell has one too.", "Energies are from the valence-band top, and states are counted down to −12 eV. A shell may have gaps between its marks, so its centre is a mean and needn't be a level. Weight in a distant band can pull a mark far out, and the centre too.", "The shares of the highest filled and the lowest empty state are means over any states that are degenerate with them. Those within 0.3 eV can differ, since a flatter band nearby can outweigh that state.", "The rest of the states lies in shells that aren't named, such as most elements' outer s, or in no orbital, as between the atoms.", "The remaining notes are on the crystal's structure and ground state.", "In a crystal of molecules, the gap in r²SCAN+rVV10 was typically 35 to 45% narrower than by G₀W₀ in our tests."], "caution": "Some of these results are doubtful; see the notes after them.", "values": {"filled_shells": {"C 2p": {"electrons_per_atom": 2.7, "centre_eV": -5.37, "lower_mark_eV": -9.5, "upper_mark_eV": -1.6}, "H 1s": {"electrons_per_atom": 0.6, "centre_eV": -6.13, "lower_mark_eV": -10.1, "upper_mark_eV": -3.4}, "O 2p": {"electrons_per_atom": 4.5, "centre_eV": -4.73, "lower_mark_eV": -8.6, "upper_mark_eV": -1.9}, "N 2p": {"electrons_per_atom": 3.6, "centre_eV": -6.21, "lower_mark_eV": -10.7, "upper_mark_eV": -1.9}}, "shares_within_0.3_eV_of_the_valence_band_top_percent": {"C 2p": 85, "O 2p": 12, "H 1s": 2, "the rest": 1}, "shares_within_0.3_eV_of_the_conduction_band_bottom_percent": {"C 2p": 93, "O 2p": 2, "H 1s": 1, "the rest": 5}, "shares_of_the_highest_filled_state_percent": {"C 2p": 87, "O 2p": 10, "H 1s": 2, "the rest": 1}, "shares_of_the_lowest_empty_state_percent": {"C 2p": 94, "O 2p": 1, "H 1s": 1, "the rest": 4}}, "structure": {"cell": {"a": 4.859, "b": 10.035, "c": 10.587, "alpha": 92.76, "beta": 94.17, "gamma": 96.38}, "sites": [["C", "1a", 0, 0, 0], ["C", "1a", -0.0019, 0.4306, 0.3898], ["C", "1a", 0.0057, 0.2125, 0.479], ["C", "1a", 0.0122, 0.9363, 0.1133], ["C", "1a", 0.015, 0.914, 0.5452], ["C", "1a", 0.0358, 0.4021, 0.2637], ["C", "1a", 0.0457, 0.9803, 0.4201], ["C", "1a", 0.1352, 0.4123, 0.6272], ["C", "1a", 0.1446, 0.356, 0.4913], ["C", "1a", 0.209, 0.1013, 0.9779], ["C", "1a", 0.2235, 0.9061, 0.3321], ["C", "1a", 0.2301, 0.9703, 0.2065], ["C", "1a", 0.3164, 0.7533, 0.907], ["C", "1a", 0.428, 0.1371, 0.0699], ["C", "1a", 0.4368, 0.0722, 0.1827], ["C", "1a", 0.5588, 0.6194, 0.101], ["C", "1a", 0.5969, 0.5887, 0.9758], ["C", "1a", 0.6712, 0.5857, 0.3273], ["C", "1a", 0.705, 0.5573, 0.1979], ["C", "1a", 0.7171, 0.7723, 0.6579], ["C", "1a", 0.7784, 0.4935, 0.9433], ["C", "1a", 0.8132, 0.5237, 0.4204], ["C", "1a", 0.8924, 0.4633, 0.166], ["C", "1a", 0.9243, 0.4338, 0.0358], ["H", "1a", 0.021, 0.1479, 0.8215], ["H", "1a", 0.0667, 0.363, 0.0098], ["H", "1a", 0.1306, 0.8013, 0.3192], ["H", "1a", 0.1781, 0.3308, 0.2379], ["H", "1a", 0.1316, 0.7166, 0.9534], ["H", "1a", 0.2178, 0.5183, 0.6375], ["H", "1a", 0.2587, 0.3582, 0.6934], ["H", "1a", 0.257, 0.7964, 0.8181], ["H", "1a", 0.3716, 0.143, 0.4423], ["H", "1a", 0.3613, 0.3552, 0.4697], ["H", "1a", 0.4308, 0.9069, 0.3797], ["H", "1a", 0.4165, 0.6897, 0.1277], ["H", "1a", 0.4415, 0.8304, 0.9697], ["H", "1a", 0.5141, 0.7152, 0.6392], ["H", "1a", 0.5287, 0.1354, 0.7843], ["H", "1a", 0.589, 0.2162, 0.0523], ["H", "1a", 0.5295, 0.657, 0.3528], ["H", "1a", 0.6084, 0.103, 0.2534], ["H", "1a", 0.6857, 0.1344, 0.6607], ["H", "1a", 0.7122, 0.8498, 0.7329], ["H", "1a", 0.7807, 0.5465, 0.5188], ["H", "1a", 0.8019, 0.4712, 0.8438], ["H", "1a", 0.8297, 0.9726, 0.9283], ["H", "1a", 0.8386, 0.979, 0.3727], ["H", "1a", 0.8483, 0.8576, 0.1296], ["H", "1a", 0.8742, 0.7067, 0.6836], ["H", "1a", 0.9223, 0.4018, 0.655], ["O", "1a", 0.1849, 0.9306, 0.6354], ["O", "1a", 0.2074, 0.167, 0.8686], ["O", "1a", 0.4736, 0.6458, 0.8763], ["O", "1a", 0.7059, 0.1218, 0.7511], ["O", "1a", 0.7566, 0.184, 0.498], ["O", "1a", 0.7748, 0.8349, 0.5417], ["N", "1a", 0.1628, 0.1187, 0.443]], "relaxed_in": "r²SCAN+rVV10", "starting_structure": "a measured one from the Crystallography Open Database"}, "ground_state": {"method": "r²SCAN+rVV10", "program": "our DFT code", "energy_above_hull_meV_per_atom": 159, "magnetic_order": "none"}, "notes_on_the_results": {"notes": ["What a shell has below the lowest energy that is counted, as in the 2s bands of N, O and F, is left out, so its count can be short. That limit may run through a band here, so the marks and centres of H 1s and N 2p may depend on it."]}, "run_times": {"this_property": ["Our DFT code, r²SCAN+rVV10 single point with density of states (58 atoms, 45 k-points, 432-point k-mesh for the density of states): 7.3 min on 16 vCPUs (Intel Xeon)."]}}